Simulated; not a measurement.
{"formula": "In4Sn3O12", "space_group": "P1", "property": "Pockels effect", "method": {"name": "r²SCAN perturbation theory for χ⁽²⁾, the Raman tensors, the Born charges and the vibrations at Γ, in a clamped cell at 0 K and at low optical frequency", "program": "The DFT code, with our own scripts for combining those by Veithen, Gonze and Ghosez's formula", "known_error": "In our tests on ten bulk crystals with gaps over 1.5 eV in r²SCAN, a main entry was typically 16% from the measured one and 0.6 to 1.3 times it, but three or four times off against films of AlN and GaN, and other entries were rougher."}, "notes": ["r is in Voigt's notation, with x along a and y in the plane of a and b. Symmetry gives the entries that aren't listed, and all change sign in the inverted crystal.", "Each largest value is over all polarisations of the light and directions of the field. The field's sense, which isn't given, is the one that makes r positive, and its parts' signs follow that.", "A field E changes the refractive index n by −n³rE/2.", "The electrons' and the ions' parts are given for the six largest entries only.", "Where a cation has a lone pair, as Pb, Bi and Sn can, r²SCAN can greatly overstate the polar distortion, as it did in PbTiO₃ and Sn₂P₂S₆.", "The values leave out spin–orbit coupling.", "The remaining notes are on the crystal's structure and ground state.", "The gap of an oxide of Zn, Cd, In or tetravalent Sn in r²SCAN is often half the real one."], "structure": {"cell": {"a": 6.214, "b": 6.28, "c": 12.418, "alpha": 99.69, "beta": 99.26, "gamma": 99.4}, "sites": [["In", "1a", 0, 0, 0], ["In", "1a", 0.0014, 0.0001, 0.5053], ["In", "1a", 0.0874, 0.2599, 0.2806], ["In", "1a", 0.2528, 0.5538, 0.0445], ["In", "1a", 0.5366, 0.1795, 0.6495], ["In", "1a", 0.7051, 0.4706, 0.9129], ["In", "1a", 0.7098, 0.4728, 0.4164], ["In", "1a", 0.79, 0.7312, 0.6952], ["Sn", "1a", 0.0821, 0.2639, 0.7804], ["Sn", "1a", 0.2546, 0.5438, 0.5466], ["Sn", "1a", 0.3961, 0.8681, 0.8461], ["Sn", "1a", 0.3989, 0.8659, 0.3477], ["Sn", "1a", 0.5314, 0.1893, 0.147], ["Sn", "1a", 0.7909, 0.7311, 0.1917], ["O", "1a", 0.0806, 0.9118, 0.2917], ["O", "1a", 0.0861, 0.9382, 0.8072], ["O", "1a", 0.2168, 0.2991, 0.6443], ["O", "1a", 0.2191, 0.2773, 0.1373], ["O", "1a", 0.2939, 0.5526, 0.8727], ["O", "1a", 0.2999, 0.5591, 0.3832], ["O", "1a", 0.3417, 0.9788, 0.5006], ["O", "1a", 0.3511, 0.9564, 0.01], ["O", "1a", 0.4379, 0.7722, 0.684], ["O", "1a", 0.4612, 0.7522, 0.1928], ["O", "1a", 0.4808, 0.1815, 0.8179], ["O", "1a", 0.4924, 0.1754, 0.3099], ["O", "1a", 0.5633, 0.452, 0.5561], ["O", "1a", 0.5738, 0.4406, 0.0571], ["O", "1a", 0.7076, 0.8056, 0.8861], ["O", "1a", 0.7156, 0.8106, 0.3901], ["O", "1a", 0.7977, 0.0399, 0.1412], ["O", "1a", 0.808, 0.4504, 0.2523], ["O", "1a", 0.8265, 0.0466, 0.6458], ["O", "1a", 0.8275, 0.4453, 0.7567], ["O", "1a", 0.9671, 0.6919, 0.0608], ["O", "1a", 0.9795, 0.2852, 0.9337], ["O", "1a", 0.9858, 0.6834, 0.5573], ["O", "1a", 0.9874, 0.2875, 0.4392]], "relaxed_in": "r²SCAN", "starting_structure": "a calculated one from the Materials Project"}, "values": {"largest_r_pm_per_V": 0.77, "largest_n3r_pm_per_V": 7.09, "largest_n3r_over_the_permittivity_along_the_field_pm_per_V": 0.41, "of_the_largest_r": {"light_polarised": "at θ = 32° from z and φ = 168° from x", "field": "at θ = 10° from z and φ = 160° from x", "electrons_part_pm_per_V": 0.08, "ions_part_pm_per_V": 0.68, "clamped_permittivity_along_the_field": 17.2}, "r_pm_per_V": {"r33": -0.51, "r11": -0.39, "r53": 0.36, "r13": -0.2, "r31": 0.16, "r51": -0.13, "r52": 0.13, "r12": 0.12, "r62": -0.11, "r23": -0.11, "r22": -0.11, "r63": 0.1, "r21": 0.09, "r61": 0.07, "r42": 0.06, "r43": -0.03, "r32": 0.02, "r41": 0.01}, "electrons_parts_pm_per_V": {"r33": -0.07, "r11": -0.06, "r53": 0.03, "r13": 0.0, "r31": 0.03, "r51": 0.0}, "ions_parts_pm_per_V": {"r33": -0.44, "r11": -0.33, "r53": 0.33, "r13": -0.2, "r31": 0.14, "r51": -0.13}, "refractive_indices_for_light_polarised": {"at θ = 75° from z and φ = −155° from x": 2.099, "at θ = 86° from z and φ = −64° from x": 2.099, "at θ = 15° from z and φ = 40° from x": 2.103}}, "ground_state": {"method": "r²SCAN", "program": "dft", "energy_above_hull_meV_per_atom": 39, "magnetic_order": "none"}, "notes_on_the_results": {"notes": ["The electrons' response keeps r²SCAN's own gap, which is about 1.8 eV on its k-mesh, though a mesh can miss the band edges. The cell is clamped, as above its acoustic resonances, so the part that a piezoelectric strain adds is left out.", "The product n³r is largest for about the same light and field as r.", "The ratio of n³r to the clamped permittivity along the field is largest for about the same light and field as r."]}, "run_times": {"this_property": ["r²SCAN DFPT Raman tensors and χ⁽²⁾ with their ground state (38 atoms, 32 k-points, 108-point k-mesh for the density and further k-points of its own for the field's response): 1.9 h on 16 vCPUs (Intel Xeon).", "r²SCAN DFPT Γ-point phonons, permittivity and Born charges with their ground state (38 atoms, 40 k-points, further k-points of its own for the field's response): 16 min on 16 vCPUs (AMD EPYC).", "Together these used 34 vCPU-hours."]}}